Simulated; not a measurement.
{"material": "amorphous Zr₅₈La₃₀Si₁₂ oxide", "nominal_atomic_percent": {"La": 10.53, "O": 64.91, "Si": 4.21, "Zr": 20.35}, "how_its_cells_were_made": "The learned potential PET-MAD-S 1.6 cooled 6 melts of about 98 atoms (starting temperature 3800 to 4500 K) at 84 to 98 K/ps, with its pressure corrected to DFT's, to 45% of their starting temperature, and then to 300 K in a few ps. VASP, in r²SCAN+rVV10 without spin, then relaxed each glass's atoms and volume at 0 K. Springs kept the hot anions from pairing. So fast a quench leaves more disorder than a real glass has, and the composition may really crystallise or unmix.", "cell": "Number 2 of 6. One cell's values scatter about the glass's.", "atoms_in_the_cell": {"La": 10, "O": 63, "Si": 4, "Zr": 20}, "structure": {"method": "A learned potential's quench, last relaxed in r²SCAN+rVV10 by our DFT code.", "cubic_cell_side_angstrom": 11.013, "positions_angstrom": {"La": [[6.39, 2.92, 3.62], [7.04, 6.22, 6.32], [6.32, 8.63, 0.57], [2.98, 5.96, 10.31], [5.55, 2.64, 10.59], [2.6, 10.46, 5.11], [7.42, 10.37, 4.54], [10.55, 0.43, 6.88], [4.81, 8.69, 7.75], [2.55, 9.0, 1.75]], "O": [[3.19, 3.04, 10.14], [5.82, 4.34, 1.67], [2.97, 8.21, 9.34], [0.09, 4.17, 8.96], [6.01, 8.28, 5.6], [2.76, 1.05, 7.79], [0.19, 4.0, 3.87], [9.58, 7.94, 10.59], [9.43, 4.89, 0.01], [4.12, 3.46, 7.25], [10.33, 1.16, 1.44], [6.7, 4.8, 10.24], [3.79, 8.28, 4.02], [8.4, 0.96, 7.52], [8.81, 6.92, 5.02], [0.7, 1.79, 9.91], [8.51, 1.17, 3.28], [8.56, 3.27, 8.93], [0.5, 0.64, 4.64], [4.25, 7.02, 1.06], [1.26, 3.16, 6.56], [9.07, 9.73, 6.01], [9.23, 0.7, 10.21], [8.55, 4.18, 2.83], [4.18, 1.75, 1.32], [1.91, 0.24, 0.65], [4.72, 6.17, 7.47], [6.78, 4.26, 7.63], [2.8, 5.23, 5.76], [9.53, 2.2, 5.39], [2.82, 4.5, 1.24], [4.71, 10.54, 6.4], [0.58, 9.44, 6.44], [1.75, 2.33, 2.9], [3.51, 10.82, 3.03], [0.9, 6.32, 0.24], [10.34, 6.4, 2.7], [7.56, 4.33, 5.11], [4.14, 3.88, 3.81], [0.27, 9.2, 1.12], [0.41, 10.09, 9.05], [6.66, 9.34, 9.12], [6.64, 0.59, 10.94], [6.12, 0.64, 2.59], [1.17, 8.61, 3.98], [2.3, 6.07, 3.14], [9.63, 4.56, 6.48], [5.5, 6.34, 3.91], [0.4, 3.49, 0.9], [0.39, 6.86, 8.26], [4.56, 10.08, 0.91], [3.46, 1.68, 5.2], [8.31, 9.76, 1.13], [2.78, 8.24, 6.58], [0.35, 6.5, 5.54], [5.87, 1.36, 8.58], [7.81, 6.92, 1.42], [8.45, 6.03, 8.63], [6.47, 1.85, 5.74], [6.21, 8.86, 3.07], [2.44, 4.98, 8.24], [8.06, 2.76, 0.62], [9.35, 9.16, 3.44]], "Si": [[3.67, 5.0, 7.14], [5.39, 7.95, 4.11], [4.63, 0.3, 1.97], [7.66, 4.64, 8.94]], "Zr": [[7.75, 4.94, 1.17], [2.02, 2.7, 8.53], [7.44, 0.16, 9.14], [4.26, 5.43, 2.44], [2.21, 7.12, 4.89], [2.14, 2.25, 0.87], [10.19, 6.33, 9.84], [10.27, 8.43, 5.04], [0.82, 5.17, 1.95], [9.98, 2.89, 10.49], [1.37, 8.59, 8.14], [2.44, 3.21, 4.61], [4.72, 1.46, 6.88], [8.11, 2.85, 6.66], [9.48, 5.11, 4.39], [9.56, 8.16, 1.68], [10.52, 1.89, 3.54], [8.21, 0.78, 1.3], [0.09, 10.81, 10.91], [0.44, 4.98, 7.08]]}}, "density": {"method": "The volume that VASP's r²SCAN+rVV10 gave after the learned potential's quench.", "known_error": "It was 4% from the measured density (root mean square) in 45 oxide glasses and dense films.", "g_per_cm3": 5.39}, "thermal_conductivity": {"method": "Calculated by the harmonic theory of Allen and Feldman, in r²SCAN+rVV10 without spin, by our plane-wave PAW DFT code. That relaxed the cell's atoms again at its volume, to 0.003 eV/Å, and found its force constants by perturbation theory, at 500 eV and Γ. They were interpolated to 4×4×4 wavevectors, with the long-ranged forces of the Born charges. A mode's diffusivity sums its couplings to the others by the heat flux, and we gave that sum's delta function a Gaussian's standard deviation of 1.1 meV, which is four spacings of the lower half of the modes. The modes have Bose–Einstein statistics, and the structure is frozen at every temperature. Anharmonicity, the long free paths of sound waves, any electrons' heat and a film's interfaces are left out.", "known_error": "It usually reads low, and it failed its check on films. For about 55 bulk oxide glasses at room temperature, it gave a median 0.8 of the measured value, and 0.65 to 1.1 for eight in ten. About a quarter of those were measured as diffusivities, which we multiplied by our own heat capacities. For 19 oxide and nitride films the median was 0.8 too, but that range was 0.5 to 1.6, and it predicted the changes between one laboratory's films no better than assuming none. In–Zn and In–Ga–Zn oxides read 0.45 to 0.75, and no oxide of Hf or Zr could be checked. Other temperatures are nearly unchecked, and the cold values can be much lower still, as Si₃N₄'s was at 100 K.", "at_300_k_w_per_m_k": 0.787, "along_x_y_and_z_at_300_k_w_per_m_k": [0.786, 0.756, 0.818], "by_temperature_w_per_m_k": {"100 K": 0.403, "150 K": 0.556, "200 K": 0.663, "250 K": 0.736, "300 K": 0.787, "400 K": 0.848, "500 K": 0.882, "600 K": 0.902}}, "dielectric_response": {"method": "Perturbation theory in r²SCAN+rVV10 by our DFT code, on a shifted 2×2×2 mesh, with the ions' part from the harmonic modes at Γ. One soft mode can dominate that part in a cell.", "known_error": "These weren't themselves checked against measurements. In 356 oxide cells both constants were a median 2% above those of a method in VASP, whose static constant erred by about 25% against measured oxides. That one was 1.6 to 1.8 times too high for five of nine films with much La or Zr, and only 0.4 to 0.6 of the four highest measured constants, those of Nb₂O₅, SrTa₂O₆, LaLuO₃ and a bismuth borate.", "electronic_dielectric_constant": 4.22, "static_dielectric_constant": 23.6, "mean_born_charges_e": {"La": 4.24, "O": -2.48, "Si": 3.33, "Zr": 5.04}}, "run_times": ["r²SCAN+rVV10 relaxation, perturbation theory with a field and Allen–Feldman sums in our DFT code (97 atoms): 622 s on 16 vCPUs (AMD EPYC)."]}